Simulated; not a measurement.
{"formula": "Ni3Ir", "space_group": "Pmmn", "property": "orbital make-up of the electronic states", "method": {"name": "r²SCAN, with Löwdin's projections of the states", "program": "our DFT code", "known_error": "In our tests on 61 crystals, our DFT code and VASP agreed within 0.05 eV on a centre and 1 point on a share nine times in ten, but another choice of orbitals often changes a share by 10 to 60% of itself, and typically moves a centre by 0.1 eV, or by 0.3 for an early metal's d and 0.7 for a metal's p."}, "notes": ["Our DFT code projects the states on free atoms' orbitals, made orthogonal by Löwdin's method, and our own script averages over energy, so counts and shares are approximate.", "A shell's centre is the mean energy of the middle 80% of its filled states, over all its element's atoms, and its marks are the means around their 10% and 90% points. Its count includes its share of the bonds, so a formally empty shell has one too.", "Energies are from the Fermi level, and states are counted down to −12 eV. A shell may have gaps between its marks, so its centre is a mean and needn't be a level. Weight in a distant band can pull a mark far out, and the centre too.", "Densities of states are of both spins, and are converged to about 5%, except beside narrow peaks and in dips. Those at the Fermi level are averaged over about 0.1 eV, so beside a steep edge they take in its tail.", "The rest of the states lies in shells that aren't named, such as most elements' outer s, or in no orbital, as between the atoms. Most metals' empty p shells aren't projected on, so their neighbours' counts and shares take in part of that weight.", "These states are calculated without spin–orbit coupling, which would split Ir 5d.", "The remaining notes are on the crystal's structure and ground state.", "The magnetic orders were compared without spin–orbit coupling, which is strong on Ir, and can change which is lowest.", "r²SCAN can give a metal moments that are too large, or that the real one lacks, and can choose the wrong order."], "structure": {"origin_choice": 2, "cell": {"a": 4.143, "b": 5.095, "c": 4.405}, "sites": [["Ni", "2a", 0.25, 0.25, 0.1669], ["Ni", "4e", 0.25, 0.001, 0.6625], ["Ir", "2b", 0.25, 0.75, 0.1664]], "relaxed_in": "r²SCAN", "starting_structure": "a calculated one from the Alexandria database"}, "values": {"filled_shells": {"Ni 3d": {"electrons_per_atom": 8.8, "centre_eV": -2.34, "lower_mark_eV": -4.6, "upper_mark_eV": -0.6}, "Ir 5d": {"electrons_per_atom": 8.1, "centre_eV": -3.6, "lower_mark_eV": -5.7, "upper_mark_eV": -0.7}}, "states_at_the_fermi_level_per_eV_per_atom": 1.08, "mean_states_per_eV_per_atom_in_ranges_from_the_fermi_level": {"−1.5 to 0 eV": 1.6, "−0.3 to 0 eV": 1.23, "0 to 0.3 eV": 0.95, "0 to 1.5 eV": 0.77}, "shares_at_the_fermi_level_percent": {"Ni 3d": 76, "Ir 5d": 16, "the rest": 8}, "states_at_the_fermi_level_per_eV_per_atom_of_its_element": {"Ni 3d": 1.1, "Ir 5d": 0.69}}, "ground_state": {"method": "r²SCAN", "program": "our DFT code", "energy_above_hull_meV_per_atom": 36, "magnetic_order": "ferromagnetic"}, "notes_on_the_results": {"notes": ["Within 1.5 eV of the Fermi level the density of states, per eV and atom and averaged over about 0.1 eV, is highest (2.53) at the lower end of that range. Within 1.5 eV of the Fermi level it is lowest (0.29) at the upper end of that range.", "The remaining notes are on the crystal's structure and ground state.", "Another structure of this formula, one from Alexandria in space group Pnma, lies 21 meV per atom below the crystal."]}, "run_times": {"this_property": ["Our DFT code, r²SCAN single point with density of states (8 atoms, 504 k-points, 3,120-point k-mesh for the density of states, spin-polarised): 49 s on 16 vCPUs (AMD EPYC)."]}}